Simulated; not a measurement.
{"formula": "Hf3Zr6O", "space_group": "Cmc2_1", "property": "Bader charges", "method": {"name": "r²SCAN, with Bader's analysis of the density", "program": "our DFT code", "known_error": "In our tests on over 100 crystals, our DFT code's and VASP's mean charges of an element differed by 0.01 e in the median, and by about 0.3 e at most, in perchlorates, where our DFT code's match a calculation with all the electrons."}, "notes": ["Sites are numbered by element in the order of the structure's list, and are given only where an element's atoms differ by 0.05 e or more.", "A Bader charge is not an oxidation state: in a salt it's usually smaller, and in an alloy it also counts how the atoms share the space.", "Our own script averages the atoms' charges, and gives any maximum of the density on a bond between two like atoms of a non-metal or metalloid to those atoms.", "Electrons between the atoms, as in an electride, count as an atom's unless the density has a maximum there.", "The values leave out spin–orbit coupling."], "values": {"mean_charges_e": {"Hf": -0.3, "Zr": 0.4, "O": -1.5}, "charges_of_unlike_sites_e": {"Hf1": -0.63, "Hf2": -0.13, "Zr1": 0.49, "Zr2": 0.44, "Zr3": 0.24, "Zr4": 0.5}, "mean_basin_volumes_Å3": {"Hf": 25.1, "Zr": 20.8, "O": 10.2}}, "structure": {"cell": {"a": 9.704, "b": 16.886, "c": 5.141}, "sites": [["Hf", "4a", 0, 0.1111, 0], ["Hf", "8b", 0.1661, 0.3877, 0.501], ["Zr", "4a", 0, 0.2226, 0.5023], ["Zr", "4a", 0, 0.4443, 0.9956], ["Zr", "8b", 0.1658, 0.0548, 0.4995], ["Zr", "8b", 0.1652, 0.2776, 0.9982], ["O", "4a", 0, 0.3345, 0.2537]], "relaxed_in": "r²SCAN", "starting_structure": "a calculated one from the Alexandria database"}, "ground_state": {"method": "r²SCAN", "program": "our DFT code", "energy_above_hull_meV_per_atom": 27, "magnetic_order": "none"}, "run_times": {"this_property": ["Our DFT code, r²SCAN single point with Bader charges (20 atoms, 210 k-points): 76 s on 16 vCPUs (AMD EPYC)."]}}